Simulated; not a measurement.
{"formula": "Rb8Ru3O8", "space_group": "C2/m", "property": "Mössbauer parameters", "of": {"nucleus": "99Ru"}, "method": {"name": "r²SCAN+rVV10", "program": "dft", "known_error": "In our tests its isomer shifts missed 11 measured ones by 0.06 mm/s on average, of a range of 1.9."}, "notes": ["The parameters are for atoms at rest. Velocities are for the γ ray of 89.4 keV. The coupling is eQVzz, for the excited level's tabulated quadrupole moment Q of +231 mb (Stone, IAEA, INDC(NDS)-0833, 2021). A site's number counts its element's sites in the structure's order.", "The hyperfine field rests on the calculated magnetic order, leaves out its orbital and dipolar parts, which can be as large, and isn't given as a value. In our tests on two oxides, with parallel spins, it was 0.9 and 2.9 times the measured one.", "The isomer shift is against Ru metal, from the density at the nucleus by a straight line that is fitted to the measured shifts of 11 sites. Four of those are complex ions, which we calculated in salts of our own choice. We haven't compared this nucleus's calculated couplings with measured ones.", "The gradients are those of the magnetic state, whose order, uneven filling of the orbitals or slight distortion can give a site a gradient or an asymmetry that the structure's symmetry forbids.", "The gradient at Ru depends on how its open d shell is filled, which spin–orbit coupling, left out here, can change. In our tests on four salts of Fe with nearly degenerate d orbitals, the splittings were mostly 1.6 to 3 times too large.", "The remaining notes are on the crystal's structure and ground state.", "Without a U, r²SCAN+rVV10 can turn an insulating oxide or halide with moments into a metal.", "r²SCAN+rVV10 can give a metal moments that are too large, or that the real one lacks, and can choose the wrong order."], "caution": "The crystal's structure or ground state is in some doubt; see the notes after the results.", "structure": {"cell": {"a": 20.256, "b": 5.697, "c": 8.126, "beta": 107.73}, "sites": [["Rb", "4i", 0.1094, 0, 0.4554], ["Rb", "4i", 0.1674, 0, 0.9504], ["Rb", "4i", 0.3086, 0, 0.7255], ["Rb", "4i", 0.4784, 0, 0.2548], ["Ru", "2a", 0, 0, 0], ["Ru", "4i", 0.3111, 0, 0.2981], ["O", "4i", 0.0208, 0, 0.8041], ["O", "4i", 0.2284, 0, 0.3353], ["O", "4i", 0.3271, 0, 0.091], ["O", "4i", 0.3913, 0, 0.4845]], "relaxed_in": "r²SCAN+rVV10", "starting_structure": "a calculated one from the Alexandria database"}, "values": {"sites": {"Ru1": {"isomer_shift_mm_per_s": 0.53, "quadrupole_coupling_mm_per_s": -0.49, "Vzz_1e21_V_per_m2": -6.39, "asymmetry": 0.38, "Vzz_axis": "towards a neighbouring O", "contact_hyperfine_field_T": null}, "Ru2": {"isomer_shift_mm_per_s": 0.29, "quadrupole_coupling_mm_per_s": -1.41, "Vzz_1e21_V_per_m2": -18.2, "asymmetry": 0.69, "Vzz_axis": "along b", "contact_hyperfine_field_T": null}}, "mean_isomer_shift_mm_per_s": 0.37}, "ground_state": {"method": "r²SCAN+rVV10", "program": "dft", "energy_above_hull_meV_per_atom": 78, "magnetic_order": "ferromagnetic", "kind_of_order_is_decided_in_this_method": false}, "notes_on_the_results": {"notes": ["At Ru1 the calculation gives a contact hyperfine field of +6.4 T, counted as positive along the crystal's net spin moment.", "At Ru2 the calculation gives a contact hyperfine field of −16.3 T, counted as positive along the crystal's net spin moment.", "By Löwdin's projections, Ru1's d orbitals hold 6.88 electrons, and dxy + dx²−y² − (dxz + dyz)/2 − dz² is +1.84, with z along the axis of Vzz; Ru2's d orbitals hold 6.64 electrons, and dxy + dx²−y² − (dxz + dyz)/2 − dz² is −1.41, with z along the axis of Vzz. These counts move charge from anions to cations, so they compare only between sites with like neighbours, and to about 0.03 electron. A positive imbalance makes Vzz more positive, but uneven p orbitals, which aren't counted, often outweigh it.", "The remaining notes are on the crystal's structure and ground state.", "The magnetic order is undecided, since the lowest states are too close to rank with confidence.", "The ground state leaves out spin–orbit coupling, which is strong on Ru, and can change or remove the moments, and with them the order and any gap."]}, "run_times": {"this_property": ["r²SCAN+rVV10 single point with electric field gradients, 2 runs (19 atoms, spin-polarised): 83 s (200 k-points) and 6.3 min (450 k-points) on 16 vCPUs (Intel Xeon).", "r²SCAN+rVV10 single point (19 atoms, 200 k-points, spin-polarised): 2.0 min on 16 vCPUs (Intel Xeon).", "Together these used 2.6 vCPU-hours."]}}